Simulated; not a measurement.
{"formula": "Fe10O11", "space_group": "P-1", "property": "infrared spectrum", "method": {"name": "r²SCAN+U (U = 2.5 eV on Fe), from the harmonic vibrations at Γ and the Born charges, with those charges from Berry phases, and with the electronic permittivity in HSE06", "program": "dft", "known_error": "In our tests of r²SCAN on 200 measured infrared and Raman lines of 41 crystals, half of the frequencies were within 1.6% and nine in ten within 7%, soft ones worst, but no intensity was compared with a measurement; none of those tests was on a magnet."}, "notes": ["In our tests HSE06's electronic permittivity was 5% below the measured one in MnO, and 7 to 25% below PBEsol+U's in four oxides.", "By symmetry, the optical modes are 30Ag, seen in Raman spectra alone; and 30Au, seen in infrared spectra alone.", "Only a few kinds of bond are examined in naming a mode's motion, so it may also stretch others.", "The lines are at their harmonic, transverse frequencies. Stability away from Γ wasn't calculated. Intensities are areas, averaged over directions and for a mole of the formula as it's written. A relative one has the largest as 100, and is null where symmetry forbids the line. Only the main shares of the kinetic energy are given.", "The remaining notes are on the crystal's structure and ground state.", "In our tests on oxides, the gap in r²SCAN with a U missed measured ones by 0.5 eV on average, and was about as often too wide as too narrow.", "r²SCAN+U can choose the wrong magnetic order, or give one to a crystal that really has none."], "caution": "The crystal's structure or ground state is in some doubt; see the notes after the results.", "values": {"infrared_active_lines": 30, "strongest_line_cm-1": 305, "its_intensity_km_per_mol": 2688, "total_intensity_km_per_mol": 15515, "highest_polar_longitudinal_frequency_cm-1": 604, "lines": [{"frequency_cm-1": 130, "symmetry": "Ag", "relative_intensity": null, "raman_active": true, "kinetic_energy": "Fe 96%"}, {"frequency_cm-1": 130, "symmetry": "Au", "relative_intensity": 1, "raman_active": false, "kinetic_energy": "Fe 92%"}, {"frequency_cm-1": 136, "symmetry": "Ag", "relative_intensity": null, "raman_active": true, "kinetic_energy": "Fe 92%"}, {"frequency_cm-1": 139, "symmetry": "Au", "relative_intensity": 2, "raman_active": false, "kinetic_energy": "Fe 94%"}, {"frequency_cm-1": 150, "symmetry": "Ag", "relative_intensity": null, "raman_active": true, "kinetic_energy": "Fe 95%"}, {"frequency_cm-1": 153, "symmetry": "Ag", "relative_intensity": null, "raman_active": true, "kinetic_energy": "Fe 91%"}, {"frequency_cm-1": 154, "symmetry": "Au", "relative_intensity": 6, "raman_active": false, "kinetic_energy": "Fe 93%"}, {"frequency_cm-1": 155, "symmetry": "Ag", "relative_intensity": null, "raman_active": true, "kinetic_energy": "Fe 96%"}, {"frequency_cm-1": 156, "symmetry": "Au", "relative_intensity": 4, "raman_active": false, "kinetic_energy": "Fe 93%"}, {"frequency_cm-1": 163, "symmetry": "Ag", "relative_intensity": null, "raman_active": true, "kinetic_energy": "Fe 94%"}, {"frequency_cm-1": 170, "symmetry": "Au", "relative_intensity": 3, "raman_active": false, "kinetic_energy": "Fe 89%"}, {"frequency_cm-1": 172, "symmetry": "Ag", "relative_intensity": null, "raman_active": true, "kinetic_energy": "Fe 96%"}, {"frequency_cm-1": 183, "symmetry": "Au", "relative_intensity": 0, "raman_active": false, "kinetic_energy": "Fe 90%"}, {"frequency_cm-1": 183, "symmetry": "Ag", "relative_intensity": null, "raman_active": true, "kinetic_energy": "Fe 94%"}, {"frequency_cm-1": 188, "symmetry": "Au", "relative_intensity": 2, "raman_active": false, "kinetic_energy": "Fe 95%"}, {"frequency_cm-1": 192, "symmetry": "Ag", "relative_intensity": null, "raman_active": true, "kinetic_energy": "Fe 95%"}, {"frequency_cm-1": 199, "symmetry": "Ag", "relative_intensity": null, "raman_active": true, "kinetic_energy": "Fe 92%"}, {"frequency_cm-1": 220, "symmetry": "Au", "relative_intensity": 7, "raman_active": false, "kinetic_energy": "Fe 89%"}, {"frequency_cm-1": 230, "symmetry": "Ag", "relative_intensity": null, "raman_active": true, "kinetic_energy": "Fe 90%"}, {"frequency_cm-1": 236, "symmetry": "Au", "relative_intensity": 25, "raman_active": false, "kinetic_energy": "Fe 82%, O 18%"}, {"frequency_cm-1": 242, "symmetry": "Au", "relative_intensity": 17, "raman_active": false, "kinetic_energy": "Fe 87%"}, {"frequency_cm-1": 251, "symmetry": "Au", "relative_intensity": 26, "raman_active": false, "kinetic_energy": "Fe 58%, O 42%"}, {"frequency_cm-1": 254, "symmetry": "Au", "relative_intensity": 7, "raman_active": false, "kinetic_energy": "Fe 82%, O 18%"}, {"frequency_cm-1": 264, "symmetry": "Ag", "relative_intensity": null, "raman_active": true, "kinetic_energy": "Fe 88%"}, {"frequency_cm-1": 271, "symmetry": "Ag", "relative_intensity": null, "raman_active": true, "kinetic_energy": "Fe 85%, O 15%"}, {"frequency_cm-1": 278, "symmetry": "Au", "relative_intensity": 14, "raman_active": false, "kinetic_energy": "O 73%, Fe 27%"}, {"frequency_cm-1": 287, "symmetry": "Ag", "relative_intensity": null, "raman_active": true, "kinetic_energy": "Fe 87%"}, {"frequency_cm-1": 292, "symmetry": "Au", "relative_intensity": 43, "raman_active": false, "kinetic_energy": "O 59%, Fe 41%", "motion": "stretches Fe–O"}, {"frequency_cm-1": 293, "symmetry": "Ag", "relative_intensity": null, "raman_active": true, "kinetic_energy": "Fe 75%, O 25%"}, {"frequency_cm-1": 305, "symmetry": "Au", "relative_intensity": 100, "raman_active": false, "kinetic_energy": "O 75%, Fe 25%", "motion": "stretches Fe–O"}, {"frequency_cm-1": 310, "symmetry": "Au", "relative_intensity": 50, "raman_active": false, "kinetic_energy": "O 88%", "motion": "stretches Fe–O"}, {"frequency_cm-1": 317, "symmetry": "Ag", "relative_intensity": null, "raman_active": true, "kinetic_energy": "O 79%, Fe 21%", "motion": "stretches Fe–O"}, {"frequency_cm-1": 330, "symmetry": "Ag", "relative_intensity": null, "raman_active": true, "kinetic_energy": "O 89%", "motion": "stretches Fe–O"}, {"frequency_cm-1": 331, "symmetry": "Au", "relative_intensity": 58, "raman_active": false, "kinetic_energy": "O 80%, Fe 20%", "motion": "stretches Fe–O"}, {"frequency_cm-1": 335, "symmetry": "Ag", "relative_intensity": null, "raman_active": true, "kinetic_energy": "O 85%", "motion": "stretches Fe–O"}, {"frequency_cm-1": 344, "symmetry": "Au", "relative_intensity": 28, "raman_active": false, "kinetic_energy": "O 89%", "motion": "stretches Fe–O"}, {"frequency_cm-1": 354, "symmetry": "Au", "relative_intensity": 56, "raman_active": false, "kinetic_energy": "O 89%", "motion": "stretches Fe–O"}, {"frequency_cm-1": 354, "symmetry": "Ag", "relative_intensity": null, "raman_active": true, "kinetic_energy": "O 88%", "motion": "stretches Fe–O"}, {"frequency_cm-1": 359, "symmetry": "Au", "relative_intensity": 15, "raman_active": false, "kinetic_energy": "O 85%, Fe 15%", "motion": "stretches Fe–O"}, {"frequency_cm-1": 359, "symmetry": "Ag", "relative_intensity": null, "raman_active": true, "kinetic_energy": "O 89%", "motion": "stretches Fe–O"}, {"frequency_cm-1": 370, "symmetry": "Au", "relative_intensity": 8, "raman_active": false, "kinetic_energy": "O 94%", "motion": "stretches Fe–O"}, {"frequency_cm-1": 371, "symmetry": "Ag", "relative_intensity": null, "raman_active": true, "kinetic_energy": "O 88%", "motion": "stretches Fe–O"}, {"frequency_cm-1": 380, "symmetry": "Au", "relative_intensity": 51, "raman_active": false, "kinetic_energy": "O 87%", "motion": "stretches Fe–O"}, {"frequency_cm-1": 381, "symmetry": "Ag", "relative_intensity": null, "raman_active": true, "kinetic_energy": "O 89%", "motion": "stretches Fe–O"}, {"frequency_cm-1": 389, "symmetry": "Au", "relative_intensity": 18, "raman_active": false, "kinetic_energy": "O 89%", "motion": "stretches Fe–O"}, {"frequency_cm-1": 401, "symmetry": "Au", "relative_intensity": 21, "raman_active": false, "kinetic_energy": "O 89%", "motion": "stretches Fe–O"}, {"frequency_cm-1": 405, "symmetry": "Ag", "relative_intensity": null, "raman_active": true, "kinetic_energy": "O 94%", "motion": "stretches Fe–O"}, {"frequency_cm-1": 419, "symmetry": "Ag", "relative_intensity": null, "raman_active": true, "kinetic_energy": "O 92%", "motion": "stretches Fe–O"}, {"frequency_cm-1": 423, "symmetry": "Au", "relative_intensity": 0, "raman_active": false, "kinetic_energy": "O 93%", "motion": "stretches Fe–O"}, {"frequency_cm-1": 428, "symmetry": "Ag", "relative_intensity": null, "raman_active": true, "kinetic_energy": "O 95%"}, {"frequency_cm-1": 456, "symmetry": "Ag", "relative_intensity": null, "raman_active": true, "kinetic_energy": "O 95%", "motion": "stretches Fe–O"}, {"frequency_cm-1": 466, "symmetry": "Ag", "relative_intensity": null, "raman_active": true, "kinetic_energy": "O 95%", "motion": "stretches Fe–O"}, {"frequency_cm-1": 474, "symmetry": "Au", "relative_intensity": 1, "raman_active": false, "kinetic_energy": "O 96%", "motion": "stretches Fe–O"}, {"frequency_cm-1": 491, "symmetry": "Au", "relative_intensity": 1, "raman_active": false, "kinetic_energy": "O 98%", "motion": "stretches Fe–O"}, {"frequency_cm-1": 495, "symmetry": "Ag", "relative_intensity": null, "raman_active": true, "kinetic_energy": "O 96%", "motion": "stretches Fe–O"}, {"frequency_cm-1": 504, "symmetry": "Ag", "relative_intensity": null, "raman_active": true, "kinetic_energy": "O 96%", "motion": "stretches Fe–O"}, {"frequency_cm-1": 508, "symmetry": "Au", "relative_intensity": 1, "raman_active": false, "kinetic_energy": "O 94%", "motion": "stretches Fe–O"}, {"frequency_cm-1": 511, "symmetry": "Au", "relative_intensity": 1, "raman_active": false, "kinetic_energy": "O 98%", "motion": "stretches Fe–O"}, {"frequency_cm-1": 535, "symmetry": "Au", "relative_intensity": 8, "raman_active": false, "kinetic_energy": "O 98%", "motion": "stretches Fe–O"}, {"frequency_cm-1": 536, "symmetry": "Ag", "relative_intensity": null, "raman_active": true, "kinetic_energy": "O 97%", "motion": "stretches Fe–O"}]}, "structure": {"cell": {"a": 5.339, "b": 6.699, "c": 6.773, "alpha": 107.16, "beta": 99.28, "gamma": 104.33}, "sites": [["Fe", "2i", 0.0603, 0.6857, 0.9179], ["Fe", "2i", 0.1551, 0.0552, 0.7387], ["Fe", "2i", 0.2255, 0.402, 0.5641], ["Fe", "2i", 0.324, 0.7678, 0.3607], ["Fe", "2i", 0.4115, 0.1606, 0.1838], ["O", "1a", 0, 0, 0], ["O", "2i", 0.0809, 0.3748, 0.8282], ["O", "2i", 0.1752, 0.7235, 0.6535], ["O", "2i", 0.2567, 0.072, 0.4485], ["O", "2i", 0.3288, 0.447, 0.2904], ["O", "2i", 0.4409, 0.8397, 0.0965]], "relaxed_in": "r²SCAN+U (U = 2.5 eV on Fe)", "starting_structure": "a calculated one from the Materials Project"}, "ground_state": {"method": "r²SCAN+U", "program": "dft", "energy_above_hull_meV_per_atom": 51, "magnetic_order": "antiferromagnetic"}, "notes_on_the_results": {"notes": ["The Born charges, as means over directions and each element's atoms, are 2.59 for Fe and −2.36 for O. A line's dipole needn't follow from the mean Born charges, since their principal values run from 1.47 to 4.60 for Fe and from −3.03 to −1.43 for O.", "The remaining notes are on the crystal's structure and ground state.", "Another structure of this formula, one from the Materials Project in space group P-1 too but with its atoms arranged differently, lies 9 meV per atom below the crystal.", "The lowest calculated mixture of competing phases rests on the fitted energy of Fe, with which that metal's compounds are usually off by 0.1 eV for each of its atoms, and seldom by over 0.3. Alloys and other metal-rich compounds of Fe are left out in r²SCAN+U, and one of them might lower the mixture."]}, "run_times": {"this_property": ["r²SCAN+U finite-difference Γ-point phonons with their ground state (42 atoms, 64 k-points, spin-polarised): 2.3 h on 16 vCPUs (Intel Xeon).", "r²SCAN+U single point with Berry-phase polarisation, 64 runs (42 atoms, 140 k-points, spin-polarised): 2.5 to 13 min each on 16 vCPUs, summing to 6.5 h.", "HSE06 single point (42 atoms, 24 k-points, spin-polarised): 93 min on 16 vCPUs (Intel Xeon).", "HSE06 DFPT permittivity and Born charges with their ground state (42 atoms, 24 k-points, further k-points of its own for the field's response, spin-polarised): 49 min on 32 vCPUs (Intel Xeon).", "Together these used 191 vCPU-hours."]}}